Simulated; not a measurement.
{"material": "amorphous Ge₂₀Ag₁₉Te₆₁", "nominal_atomic_percent": {"Ag": 19.0, "Ge": 20.0, "Te": 61.0}, "how_its_cells_were_made": "The learned potential PET-MAD-S 1.6 cooled 6 melts of about 100 atoms (starting temperature 900 to 1000 K) at 7.1 to 8 K/ps, under 1 GPa and with its pressure corrected to DFT's, to 45% of their starting temperature, and then to 300 K in a few ps. VASP, in r²SCAN+rVV10 without spin, then relaxed each glass's atoms and volume at 0 K. The melts were cooled under a load, which was chosen to bring six trial glasses near their measured densities. So fast a quench leaves more disorder than a real glass has, and the composition may really crystallise or unmix.", "cell": "Number 2 of 6. One cell's values scatter about the glass's.", "atoms_in_the_cell": {"Ag": 20, "Ge": 20, "Te": 62}, "structure": {"method": "A learned potential's quench, last relaxed in r²SCAN+rVV10 by our DFT code.", "cubic_cell_side_angstrom": 14.478, "positions_angstrom": {"Ag": [[5.91, 4.33, 5.02], [11.19, 5.16, 4.04], [3.59, 4.81, 9.98], [14.38, 9.92, 5.2], [8.68, 1.91, 1.37], [11.72, 9.89, 6.37], [4.6, 6.15, 6.73], [2.94, 10.43, 13.18], [0.59, 14.33, 1.3], [5.96, 1.06, 11.87], [13.85, 1.41, 6.34], [0.38, 7.4, 3.98], [9.84, 14.12, 10.22], [0.55, 12.21, 3.59], [11.37, 3.79, 13.32], [1.72, 13.32, 13.19], [3.17, 0.46, 11.19], [10.11, 7.02, 9.28], [9.69, 2.26, 11.54], [0.15, 13.48, 8.28]], "Ge": [[10.75, 13.79, 13.64], [13.45, 10.5, 13.74], [2.26, 9.48, 7.46], [6.05, 11.81, 9.35], [9.86, 2.39, 7.74], [12.9, 6.09, 0.05], [13.39, 7.95, 8.93], [6.65, 10.83, 3.54], [8.32, 0.38, 7.31], [7.61, 5.5, 13.3], [3.89, 9.45, 0.92], [9.24, 4.8, 8.19], [8.66, 5.78, 1.04], [5.11, 13.83, 4.63], [8.01, 7.87, 5.92], [3.08, 5.16, 1.66], [3.55, 1.46, 3.28], [11.27, 13.87, 2.92], [11.06, 7.58, 3.19], [8.95, 12.56, 6.07]], "Te": [[6.31, 11.75, 6.14], [9.09, 0.57, 3.78], [10.0, 7.98, 0.77], [2.66, 10.84, 5.26], [0.24, 4.42, 1.34], [12.82, 1.37, 2.04], [9.31, 10.28, 12.15], [7.19, 14.34, 9.68], [1.66, 7.92, 12.16], [0.89, 6.13, 9.06], [0.91, 11.66, 0.86], [11.58, 1.67, 9.57], [10.42, 4.0, 1.53], [12.61, 1.25, 13.71], [4.95, 3.47, 7.82], [5.37, 6.86, 9.38], [3.19, 4.05, 4.16], [9.9, 11.03, 8.22], [13.25, 4.29, 7.31], [3.86, 9.25, 9.57], [2.51, 13.7, 6.75], [11.99, 8.17, 11.05], [0.25, 8.18, 0.14], [0.64, 10.95, 11.52], [14.22, 10.33, 8.03], [6.32, 7.75, 12.81], [1.22, 0.36, 4.27], [1.85, 7.03, 6.56], [1.86, 2.06, 7.28], [6.41, 1.55, 5.8], [5.3, 11.73, 12.11], [14.01, 4.78, 4.03], [12.42, 12.34, 4.81], [1.87, 2.61, 10.08], [4.23, 14.35, 13.72], [13.57, 5.24, 11.97], [12.07, 7.03, 6.87], [7.07, 4.0, 9.58], [6.32, 5.61, 2.46], [13.1, 9.24, 2.79], [14.39, 13.64, 11.07], [5.63, 7.98, 4.89], [8.14, 8.82, 8.43], [12.08, 13.81, 7.21], [2.93, 7.68, 2.77], [6.09, 2.92, 1.52], [11.32, 12.27, 11.56], [11.49, 2.77, 5.63], [10.85, 12.06, 1.11], [5.81, 3.54, 13.25], [7.52, 11.5, 13.8], [3.33, 5.76, 12.79], [6.98, 13.44, 2.55], [3.52, 12.77, 9.43], [9.59, 9.4, 4.51], [1.25, 3.7, 12.88], [4.34, 11.74, 2.35], [2.57, 1.74, 0.77], [6.43, 8.66, 1.05], [9.5, 5.06, 11.63], [8.53, 0.63, 13.42], [8.62, 5.29, 5.62]]}}, "density": {"method": "The volume that VASP's r²SCAN+rVV10 gave after the learned potential's quench.", "known_error": "It was about 4% under the measured density in 32 chalcogenide glasses and films.", "g_per_cm3": 6.3}, "thermal_conductivity": {"method": "Calculated by the harmonic theory of Allen and Feldman, in r²SCAN+rVV10 without spin, by our plane-wave PAW DFT code. That relaxed the cell's atoms again at its volume, to 0.003 eV/Å, and found its force constants by perturbation theory, at 420 eV and Γ. They were interpolated to 4×4×4 wavevectors. The long-ranged forces of the Born charges are left out in this cell, where the filled and empty levels at that k-point, which may be a defect's, lie within 0.5 eV, and the levels there are smeared by 0.05 eV. A mode's diffusivity sums its couplings to the others by the heat flux, and we gave that sum's delta function a Gaussian's standard deviation of 0.28 meV, which is four spacings of the lower half of the modes. The modes have Bose–Einstein statistics, and the structure is frozen at every temperature. Anharmonicity, the long free paths of sound waves, any electrons' heat and a film's interfaces are left out.", "known_error": "It usually reads low, and it failed its check on changes. For about 35 chalcogenide glasses and films at room temperature, it gave a median of about 0.75 of the measured value, and 0.6 to 1.15 for eight in ten. Most bulk selenides read about 0.7, as did Ge₂Sb₂Te₅, the best-measured film, while one laboratory's films and two Te-rich glasses mostly read high. It followed the changes among bulk Ge–Ga–Se glasses, but among like tellurides it did worse than assuming none. Other temperatures are unchecked, and many such glasses soften or crystallise below 600 K.", "at_300_k_w_per_m_k": 0.163, "along_x_y_and_z_at_300_k_w_per_m_k": [0.163, 0.169, 0.157], "by_temperature_w_per_m_k": {"100 K": 0.153, "150 K": 0.159, "200 K": 0.161, "250 K": 0.162, "300 K": 0.163, "400 K": 0.163, "500 K": 0.164, "600 K": 0.164}}, "run_times": ["r²SCAN+rVV10 relaxation, perturbation theory and Allen–Feldman sums in our DFT code (102 atoms): 4,387 s on 16 vCPUs (AMD EPYC)."]}